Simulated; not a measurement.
{"formula": "Sr6As2PCl3", "space_group": "C2/m", "property": "band gap", "method": {"name": "HSE06, without phonons or spin–orbit coupling, but for the values that name the coupling", "program": "dft", "known_error": "In our tests on 150 semiconductors to which it gave 1 to 4 eV, HSE06 missed the measured gap by 0.3 eV on average, and was up to about 1 eV too narrow in ionic ones."}, "notes": ["In our tests on 16 gaps under 4 eV, HSE06 with the coupling was 0.2 eV narrower than measured on average, and it can be 1 eV narrower in an ionic crystal.", "Coordinates of k are in the reciprocal axes of the conventional cell."], "structure": {"cell": {"a": 7.735, "b": 13.397, "c": 7.466, "beta": 110.2}, "sites": [["Sr", "4i", 0.2541, 0, 0.7761], ["Sr", "8j", 0.2393, 0.1643, 0.2248], ["As", "4g", 0, 0.3332, 0], ["P", "2a", 0, 0, 0], ["Cl", "2d", 0, 0.5, 0.5], ["Cl", "4h", 0, 0.1654, 0.5]], "relaxed_in": "r²SCAN+rVV10", "starting_structure": "a calculated one from the Alexandria database"}, "values": {"band_gap_eV": 2.05, "gap_type": "indirect", "valence_top_at": "Γ", "conduction_bottom_at": "zone-boundary point k = (0.5, 0.5, −0.5)", "least_direct_gap_eV": 2.16, "least_direct_gap_at": "Γ", "band_gap_with_spin_orbit_eV": 1.99}, "ground_state": {"method": "r²SCAN+rVV10", "program": "dft", "energy_above_hull_meV_per_atom": 20, "band_gap_eV": 1.6, "magnetic_order": "none"}, "notes_on_the_results": {"notes": ["The gap with spin–orbit coupling is HSE06's, less the 0.06 eV that the coupling takes from the gap in r²SCAN on this structure."]}, "run_times": {"this_property": ["HSE06 single point with band energies (12 atoms, 3×3×3 k-mesh, bands at 6 k-points): 11 s on 16 vCPUs (AMD EPYC).", "r²SCAN single point, 2 runs (12 atoms): 11 s (3×3×3 k-mesh) and 24 s (5×5×5 k-mesh) on 4 vCPUs (Intel Xeon).", "r²SCAN single point with band energies, 2 runs (12 atoms, 3×3×3 k-mesh): 13 s (bands at 81 k-points) and 16 s (bands at 56 k-points) on 16 vCPUs (Intel Xeon).", "r²SCAN single point with band energies (12 atoms, 3×3×3 k-mesh, bands at 30 k-points): 11 s on 4 vCPUs (AMD EPYC).", "r²SCAN+SOC single point with band energies (12 atoms, 3×3×3 k-mesh, with a search for the band edges over many further k-points): 23 s on 16 vCPUs (Intel Xeon).", "Together these used 20 vCPU-minutes.", "Of these, the runs added for a study of the band edges with spin–orbit coupling (methods run: r²SCAN, r²SCAN+SOC) used 17 vCPU-minutes.", "A calculation may also rest on runs that weren't added for it."]}}